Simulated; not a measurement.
{"formula": "In4Sn3O12", "space_group": "P1", "property": "surface energy and band edges", "of": {"face": "(1 0 -4)", "terminations": ["O, with 4 O at 0.17 Å beneath it as cut", "3 O, with O at 0.09 Å beneath it as cut"]}, "method": {"name": "r²SCAN on a slab, with HSE06 for the band edges that are marked so", "program": "dft", "known_error": "In our tests on ten faces, ionisation energies were on average 0.4 eV off in HSE06 and 0.8 in r²SCAN, and up to 1.1 and 1.7 too low (MgO), and seven faces' affinities 0.3 and 0.4 eV off on average, and up to 0.9 and 1.2; the surface energy is untested."}, "notes": ["The band edges are the crystal's own, and leave out the face's states in the gap, which either side may hold.", "The slab's two sides differ, so its energy and stress are their means, and any pair of numbers is in the order of the terminations.", "The slab is bare and stoichiometric. A learned potential (PET-OMat) chose its cut and starting positions, from which r²SCAN relaxed it, with its middle held. A reconstruction may have been missed.", "The values leave out spin–orbit coupling.", "The remaining notes are on the crystal's structure and ground state.", "The gap of an oxide of Zn, Cd, In or tetravalent Sn in r²SCAN is often half the real one."], "values": {"mean_surface_energy_J_per_m2": 1.11, "ionisation_energy_eV": [7.2, 7.32], "electron_affinity_eV": [5.4, 5.53], "ionisation_energy_hse06_eV": [7.89, 8.02], "electron_affinity_hse06_eV": [5.13, 5.27], "filled_surface_states_above_valence_top_eV": 0.77, "mean_tensile_surface_stress_averaged_over_directions_N_per_m": 4.1, "outer_atoms_move_out_from_slab_middle_A": [{"O": -0.02}, {"O": {"least": -0.11, "greatest": 0.03}}]}, "structure": {"cell": {"a": 6.214, "b": 6.28, "c": 12.418, "alpha": 99.69, "beta": 99.26, "gamma": 99.4}, "sites": [["In", "1a", 0, 0, 0], ["In", "1a", 0.0014, 0.0001, 0.5053], ["In", "1a", 0.0874, 0.2599, 0.2806], ["In", "1a", 0.2528, 0.5538, 0.0445], ["In", "1a", 0.5366, 0.1795, 0.6495], ["In", "1a", 0.7051, 0.4706, 0.9129], ["In", "1a", 0.7098, 0.4728, 0.4164], ["In", "1a", 0.79, 0.7312, 0.6952], ["Sn", "1a", 0.0821, 0.2639, 0.7804], ["Sn", "1a", 0.2546, 0.5438, 0.5466], ["Sn", "1a", 0.3961, 0.8681, 0.8461], ["Sn", "1a", 0.3989, 0.8659, 0.3477], ["Sn", "1a", 0.5314, 0.1893, 0.147], ["Sn", "1a", 0.7909, 0.7311, 0.1917], ["O", "1a", 0.0806, 0.9118, 0.2917], ["O", "1a", 0.0861, 0.9382, 0.8072], ["O", "1a", 0.2168, 0.2991, 0.6443], ["O", "1a", 0.2191, 0.2773, 0.1373], ["O", "1a", 0.2939, 0.5526, 0.8727], ["O", "1a", 0.2999, 0.5591, 0.3832], ["O", "1a", 0.3417, 0.9788, 0.5006], ["O", "1a", 0.3511, 0.9564, 0.01], ["O", "1a", 0.4379, 0.7722, 0.684], ["O", "1a", 0.4612, 0.7522, 0.1928], ["O", "1a", 0.4808, 0.1815, 0.8179], ["O", "1a", 0.4924, 0.1754, 0.3099], ["O", "1a", 0.5633, 0.452, 0.5561], ["O", "1a", 0.5738, 0.4406, 0.0571], ["O", "1a", 0.7076, 0.8056, 0.8861], ["O", "1a", 0.7156, 0.8106, 0.3901], ["O", "1a", 0.7977, 0.0399, 0.1412], ["O", "1a", 0.808, 0.4504, 0.2523], ["O", "1a", 0.8265, 0.0466, 0.6458], ["O", "1a", 0.8275, 0.4453, 0.7567], ["O", "1a", 0.9671, 0.6919, 0.0608], ["O", "1a", 0.9795, 0.2852, 0.9337], ["O", "1a", 0.9858, 0.6834, 0.5573], ["O", "1a", 0.9874, 0.2875, 0.4392]], "relaxed_in": "r²SCAN", "starting_structure": "a calculated one from the Materials Project", "slab": {"atoms": 228, "thickness_A": 17.5, "surface_cell": {"a": 6.28, "b": 25.2, "gamma": 89.7}}}, "ground_state": {"method": "r²SCAN", "program": "dft", "energy_above_hull_meV_per_atom": 39, "magnetic_order": "none"}, "notes_on_the_results": {"notes": ["The cut breaks 8.2 In–O (2.09 to 2.52 Å) and 6.3 Sn–O (2.02 to 2.56 Å) bonds per nm², besides 0.6 In–O (2.76 Å) contacts, for the two new faces together."]}, "run_times": {"this_property": ["The learned potential PET-OMat, first guess at the structure, which DFT may not use (38 atoms): 19 s on 4 vCPUs (AMD EPYC).", "The learned potential PET-OMat, screening and relaxations of candidate slabs, 7 runs: from 10 s (at most 128 atoms) to 15 min (at most 128 atoms, 12 faces) on 16 vCPUs, summing to 37 min.", "r²SCAN single point, 32 runs: from 14 s (38 atoms, 32 k-points) to 10 min (152 atoms, 45 k-points, cell with vacuum) on 16 vCPUs (AMD EPYC), summing to 78 min.", "r²SCAN single point (228 atoms, 27 k-points, cell with vacuum): 12 min on 32 vCPUs (AMD EPYC).", "r²SCAN relaxation in a fixed cell, 6 runs (cell with vacuum, 6 steps): from 37 s (76 atoms, 6 k-points) to 4.8 min (228 atoms, 4 k-points) on 16 vCPUs (AMD EPYC), summing to 13 min.", "r²SCAN single point with band energies, 5 runs: from 13 s (38 atoms, 18 k-points, bands at 1 k-point) to 12 min (228 atoms, 10 k-points, bands at 11 k-points, cell with vacuum) on 16 vCPUs (AMD EPYC), summing to 17 min.", "HSE06 single point with band energies (38 atoms, 24 k-points, bands at 2 k-points): 57 s on 32 vCPUs (AMD EPYC).", "HSE06 single point, 3 runs (cell with vacuum): from 46 s (76 atoms, 2 k-points) to 8.6 min (152 atoms, 3 k-points) on 16 vCPUs (AMD EPYC), summing to 10 min.", "Together these used 48 vCPU-hours.", "These runs were for 8 cuts of its faces together."]}}